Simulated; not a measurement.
{"material": "amorphous Ge₂₃Sb₁₁Ag₁₀Te₅₆", "family": "selector and phase-change alloys", "design": {"base": "Te", "second": "Ag", "second_percent": 10, "third": "Sb", "third_percent": 11, "fourth": "Ge", "fourth_percent": 23}, "nominal_atomic_percent": {"Ag": 10.0, "Ge": 23.0, "Sb": 11.0, "Te": 56.0}, "method": "One cell of this glass, which learned potentials quenched from the melt and DFT then relaxed. One cell's values scatter about the glass's. The melts were cooled under a load, which was chosen to bring six trial glasses near their measured densities. So fast a quench leaves more disorder than a real glass has, and the composition may really crystallise or unmix. VASP then calculated the cells in r²SCAN+rVV10 at one k-point, without spin. A cell counts as relaxed if no force is over 0.15 eV/Å. A learned potential proposes how the ions follow a strain or a field, and directions in which it slides are pinned. That can leave one cell's modulus a fifth too high. The moduli are Voigt's averages, an upper bound. Neighbours are counted within 0.4 Å of the sum of their covalent radii but not across four-membered rings, and their means are over the atoms. The mean bond length averages each kind of bond's median. The formation energy is from the elements' crystals and molecules, whose runs had their own cutoff and k-meshes, with no correction. The electrons' responses are plain r²SCAN's. The spectrum is of independent electrons on a finer mesh, with the empty bands raised by HSE06's shift. Tauc's line is fitted where α is 100,000 to 400,000 per cm. The index is at 1550 nm, from that spectrum alone. The index leaves out the defects' absorption, below the Tauc gap or under 0.25 eV in r²SCAN. A nearly gapless cell's index can be a fifth from the others'.", "check_against_measurements": {"summary": "Against measurements on chalcogenide films and glasses, this method's mean error, and its root-mean-square error in a change, were: density 3% low and 4% (32 cases, and 1 with no value); Young's modulus 14% low and 20% (32 cases); index 7% high and 11% (18 cases); dielectric constant κ 4% high and 24% (8 cases, and 2 with no value); Tauc gap 22% low and 29% (27 cases). Over amorphous materials of all sorts, they were 1% high and 2% for 50 bond lengths, and 1% high and 13% for 53 coordination numbers. Between like materials the Tauc gap did no better than predicting no change. There were too few cases to judge dielectric constant κ. No formation energy or thermal conductivity was compared.", "properties": {"density": {"bar": "met", "least_change_taken_as_resolved": "10%"}, "Young's modulus": {"bar": "missed, with an error in a change of 20%, against a bar of 13% and 44% for predicting no change", "least_change_taken_as_resolved": "22%"}, "refractive index": {"bar": "missed, with an error in a change of 11%, against a bar of 3.5% and 22% for predicting no change", "least_change_taken_as_resolved": "13%"}, "mean bond length": {"bar": "missed, with an error in a change of 2.7% among films, against a bar of 2% and 22% for predicting no change", "least_change_taken_as_resolved": "4%"}, "mean coordination number": {"bar": "missed, with an error in a change of 13% (15% among films), against a bar of 10% and 69% for predicting no change", "least_change_taken_as_resolved": "17%"}}, "failed": {"Tauc gap, between like materials": "an error in a change of 29%, against a bar of 9% and 24% for predicting no change"}}, "atoms_in_the_cell": {"Ag": 10, "Ge": 23, "Sb": 10, "Te": 55}, "density_g_per_cm3": 5.977, "youngs_modulus_gpa": 28.944, "mean_coordination": 3.388, "mean_bond_length_angstrom": 2.806, "formation_energy_ev_per_atom": 0.035, "refractive_index": 5.1, "tauc_gap_ev": 0.55, "bulk_modulus_gpa": 23.869, "shear_modulus_gpa": 11.15, "electronic_dielectric_constant": 21.073, "hse06_gap_between_levels_at_gamma_ev": 0.802, "failures": [], "structure_from_the_learned_potential": {"cubic_cell_side_angstrom": 14.382, "positions_angstrom": {"Ag": [[0.212, 8.393, 5.919], [6.529, 2.021, 12.061], [7.376, 7.936, 9.77], [11.856, 3.454, 1.541], [1.406, 3.422, 5.244], [13.715, 8.898, 0.377], [14.022, 1.531, 12.896], [9.099, 2.915, 11.031], [11.367, 4.704, 10.893], [4.365, 3.352, 5.964]], "Ge": [[2.272, 1.887, 12.484], [14.089, 7.227, 12.43], [3.466, 7.176, 3.663], [7.169, 13.764, 11.294], [10.789, 13.227, 11.909], [5.346, 6.546, 9.004], [7.24, 6.761, 5.957], [12.217, 2.27, 7.752], [1.446, 14.037, 2.196], [10.912, 14.134, 5.421], [0.85, 0.339, 7.873], [6.974, 13.967, 6.817], [8.336, 10.005, 11.452], [3.464, 12.015, 10.814], [0.696, 5.6, 1.968], [14.203, 12.488, 10.742], [3.432, 3.132, 10.533], [6.699, 6.085, 2.195], [11.873, 12.688, 7.971], [6.178, 4.759, 12.723], [6.97, 2.655, 0.965], [7.677, 0.867, 2.658], [0.165, 4.861, 9.682]], "Sb": [[0.673, 12.762, 4.44], [4.701, 10.347, 4.92], [10.031, 6.218, 13.381], [2.139, 3.266, 2.225], [10.961, 10.417, 2.908], [7.998, 12.583, 2.494], [11.063, 6.815, 3.206], [9.444, 3.504, 4.797], [10.011, 8.585, 8.256], [4.974, 10.617, 9.085]], "Te": [[12.681, 6.214, 0.799], [8.786, 8.622, 14.346], [9.625, 0.375, 10.101], [2.812, 1.077, 5.442], [4.771, 4.797, 3.438], [5.414, 11.589, 2.334], [13.1, 8.642, 8.179], [10.268, 1.294, 3.13], [12.191, 4.413, 4.212], [4.556, 12.606, 6.636], [2.539, 7.174, 0.999], [1.57, 12.94, 14.246], [6.043, 7.068, 14.246], [2.006, 10.381, 3.459], [11.316, 10.402, 6.534], [12.465, 12.8, 3.14], [13.169, 8.748, 3.535], [3.664, 6.879, 6.959], [5.695, 9.332, 11.707], [1.503, 10.408, 11.54], [8.548, 12.381, 5.279], [8.567, 12.261, 13.078], [3.812, 0.688, 2.806], [8.273, 5.582, 11.098], [5.603, 2.134, 9.436], [9.919, 6.503, 6.304], [11.255, 2.896, 13.219], [11.278, 10.225, 0.083], [8.764, 4.56, 1.797], [0.862, 7.352, 9.9], [9.692, 1.865, 7.166], [4.051, 5.644, 11.203], [11.646, 11.267, 10.343], [2.448, 14.279, 10.182], [0.14, 12.089, 7.722], [1.094, 6.07, 4.588], [13.481, 1.529, 5.615], [2.548, 9.393, 7.111], [7.229, 9.138, 7.151], [11.592, 7.531, 11.429], [13.257, 0.942, 9.735], [1.935, 3.465, 8.396], [4.96, 12.409, 12.927], [1.823, 10.123, 0.478], [7.51, 11.893, 9.361], [6.722, 1.649, 4.977], [8.788, 1.47, 13.735], [13.091, 13.321, 13.336], [12.355, 4.841, 8.248], [7.247, 8.126, 3.653], [4.483, 0.788, 13.635], [14.266, 1.698, 1.52], [3.344, 3.826, 14.137], [6.295, 4.392, 7.694], [14.187, 4.407, 12.262]]}}, "structure_relaxed_by_dft": {"cubic_cell_side_angstrom": 14.505, "positions_angstrom": {"Ag": [[0.28, 8.529, 6.003], [6.681, 1.958, 12.087], [7.519, 7.971, 9.818], [11.952, 3.449, 1.643], [1.531, 3.431, 5.202], [13.849, 8.913, 0.197], [14.177, 1.63, 13.05], [9.279, 2.977, 11.19], [11.645, 4.628, 11.18], [4.366, 3.452, 6.097]], "Ge": [[2.3, 1.61, 12.371], [14.211, 7.305, 12.431], [3.458, 7.193, 3.719], [7.068, 13.781, 11.468], [10.787, 13.405, 11.945], [5.312, 6.694, 9.041], [7.22, 6.748, 5.881], [12.344, 2.252, 7.851], [1.423, 14.198, 2.214], [10.963, 14.348, 5.556], [0.83, 0.356, 7.905], [6.857, 14.139, 7.056], [8.569, 10.038, 11.831], [3.479, 12.035, 10.914], [0.735, 5.618, 1.965], [14.152, 12.541, 10.904], [3.383, 3.206, 10.616], [6.692, 6.116, 2.164], [11.912, 12.881, 8.016], [6.177, 4.777, 12.806], [7.037, 2.715, 0.975], [7.7, 0.927, 2.747], [0.174, 4.911, 9.709]], "Sb": [[0.689, 12.838, 4.446], [4.661, 10.373, 5.003], [10.093, 6.281, 13.443], [2.233, 3.307, 2.229], [11.179, 10.521, 2.947], [8.19, 12.759, 2.736], [11.252, 6.869, 3.202], [9.466, 3.562, 4.856], [9.998, 8.677, 8.202], [5.108, 10.651, 9.194]], "Te": [[12.815, 6.243, 0.794], [8.947, 8.769, 14.472], [9.69, 0.45, 10.178], [2.955, 1.07, 5.5], [4.828, 4.803, 3.498], [5.68, 11.699, 2.403], [13.044, 8.798, 8.123], [10.32, 1.358, 3.195], [12.272, 4.443, 4.29], [4.524, 12.611, 6.786], [2.561, 7.241, 1.04], [1.539, 13.09, 14.387], [6.13, 7.127, 14.32], [2.055, 10.496, 3.422], [11.323, 10.557, 6.529], [12.636, 12.949, 3.116], [13.349, 8.806, 3.588], [3.478, 6.741, 7.086], [5.954, 9.34, 11.78], [1.484, 10.441, 11.749], [8.589, 12.639, 5.569], [8.642, 12.444, 13.283], [3.842, 0.614, 2.867], [8.329, 5.579, 11.179], [5.621, 2.221, 9.552], [9.927, 6.593, 6.28], [11.396, 2.873, 13.423], [11.434, 10.345, 0.079], [8.815, 4.6, 1.841], [0.797, 7.437, 9.891], [9.805, 1.889, 7.247], [4.047, 5.712, 11.289], [11.64, 11.39, 10.425], [2.765, 14.351, 10.071], [0.011, 12.258, 7.706], [1.056, 6.094, 4.61], [13.678, 1.625, 5.723], [2.663, 9.389, 7.158], [7.105, 9.131, 7.143], [11.687, 7.512, 11.462], [13.404, 0.919, 9.835], [1.949, 3.49, 8.399], [5.026, 12.514, 12.998], [1.831, 10.278, 0.341], [7.578, 12.051, 9.422], [6.776, 1.744, 5.065], [8.869, 1.548, 13.847], [13.042, 13.532, 13.346], [12.372, 4.795, 8.444], [7.257, 8.168, 3.61], [4.559, 0.86, 13.722], [14.419, 1.758, 1.509], [3.364, 3.647, 14.18], [6.319, 4.465, 7.83], [0.038, 4.459, 12.302]]}}, "run_times": ["melt and quench on the learned potential PET-MAD-S 1.6 (with VASP's single points, to correct its pressure), 6 runs (98 to 102 atoms): 3,765 to 4,215 s each on 4 vCPUs (AMD EPYC, Intel Xeon).", "r²SCAN+rVV10 relaxation in VASP, 6 runs (98 to 102 atoms): 430 to 1,733 s each on 16 vCPUs (AMD EPYC, Intel Xeon).", "r²SCAN response to a field in VASP, with no result, 3 runs: 159 to 13,505 s each on 16 vCPUs (AMD EPYC, Intel Xeon).", "r²SCAN+rVV10 elastic constants in VASP, 6 runs (98 to 102 atoms): 586 to 1,242 s each on 16 vCPUs (AMD EPYC, Intel Xeon).", "HSE06 levels in VASP, 4 runs (98 to 102 atoms): 194 to 352 s each on 16 vCPUs (AMD EPYC, Intel Xeon).", "r²SCAN optical spectrum in VASP, 4 runs (98 to 102 atoms): 651 to 1,190 s each on 16 vCPUs (AMD EPYC, Intel Xeon).", "r²SCAN response to a field in VASP (98 atoms): 3,785 s on 16 vCPUs (AMD EPYC).", "r²SCAN+rVV10 force constants in VASP (98 atoms): 636 s on 16 vCPUs (AMD EPYC)."]}